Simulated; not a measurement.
{"material": "Fm-3m ThSe(100) on I4₁/amd Mo₂N(001)", "family": "joints between two conductors", "design": {"substrate": "Mo2N", "film": "ThSe", "fit": 1}, "method": "One abrupt interface between two stoichiometric slabs in vacuum, at 0 K, with the film strained to the substrate. Indices are on the axes of each space group's standard setting. Each crystal was relaxed beforehand in r²SCAN+rVV10 in VASP. The learned potential PET-MAD ranked its faces and endings, and with D3 chose the arrangement, and but for magnetic metals and some other magnets set the film's thinning and inner displacements and each slab's far face, which DFT holds as they are. r²SCAN+rVV10 in our DFT code (PAW, 480 eV, dipole correction) relaxed up to 6 Å on each side of the interface, and the same atoms of each slab alone, for up to three pairs of endings. The values are those of the pair with the highest work of separation less the cost of its two cuts, which is the potential's less what the bare slabs gain in DFT.", "check_against_measurements": {"summary": "The works were compared with published values for 30 pairs. The 6 pairs of solid elements, whose values rest on estimated surface energies, were 0.27 J/m² off (root mean square), but the 24 of a metal on a carbide, nitride or boride, mostly measured as liquid drops and then raised by 28% (the median by which the solid metals' calculated surface energies exceed their liquids' measured surface tensions), were 1.3 J/m² too high on average, and their differences hardly beat predicting none (1.15 against 1.26 J/m²). The work functions of 41 faces, nearly all of elements, were 0.31 eV off, and 0.11 eV too low on average. Works between other compounds, and the distance, are unchecked. About a fifth of the library was added after this comparison: most of its magnets, ordered alloys and semimetals, every crystal of over 24 atoms, and those with Pr, Nd or a noble gas.", "properties": {"work of separation": {"bar": "missed, with an error in a change of 1.18 J/m², against a bar of 0.45 and 1.44 for predicting no change", "least_change_taken_as_resolved": "1.45 J/m²"}, "contact potential": {"bar": "missed, with an error in a change of 0.41 eV, against a bar of 0.30 and 0.82 for predicting no change", "least_change_taken_as_resolved": "0.45 eV"}}}, "warnings": ["Nothing tests how far the two crystals would react in time, or whether this interface could be grown. Other faces, endings or oxygen contents can give very different values."], "substrate": {"formula": "Mo2N", "space_group": "I4_1/amd", "lattice_lengths_A": [4.255, 4.255, 7.913], "face": "(001)", "cells_in_the_ending": 1, "outer_planes_before_relaxing": "Mo₂N, Mo₂N at 2.1 Å", "on_the_relaxed_bare_face": "each element's outermost atom lies at a depth of 0.0 Å for N and 0.3 Å for Mo", "bare_work_function_eV": 3.76}, "film": {"formula": "ThSe", "space_group": "Fm-3m", "lattice_lengths_A": [5.926, 5.926, 5.926], "face": "(100)", "cells_in_the_ending": 1, "outer_planes_before_relaxing": "ThSe, ThSe at 3.0 Å", "on_the_relaxed_bare_face": "each element's outermost atom lies at a depth of 0.0 Å for Se and 0.6 Å for Th", "note": "The lattice lengths are the unstrained crystal's, and the bare levels the strained film's.", "bare_work_function_eV": 2.66}, "fit": "1 cell of ThSe(100) on 1 of Mo₂N(001), with [01-1] along [100], in 18.1 Å² and 26 atoms; the film is strained by +1.5% and +1.5% in the plane and −0.4% along its normal", "values": {"work_of_separation_J_per_m2": 2.26, "shortest_distance_across_A": 2.46, "contact_potential_eV": -1.1}, "standard_errors": {}, "definitions": {"work_of_separation_J_per_m2": "The energy to part the interface into two relaxed slabs, with the film still strained.", "shortest_distance_across_A": "The shortest distance between an atom of the substrate and one of the film.", "contact_potential_eV": "The film's work function less the substrate's, on the bare faces that join."}, "search": ["the learned potential PET-MAD, with D3's dispersion, relaxed 32 placings, and has a work of separation of 2.41 J/m² for this one", "Mo₂N ends, before relaxing and in one cell of its face, in Mo₂N, Mo₂N at 2.1 Å", "ThSe ends, before relaxing and in one cell of its face, in ThSe, ThSe at 3.0 Å"], "other_endings": [], "bonding": "shortest distance across 2.46 Å (Th–N, the film's atom first); contacts within 1.17 times their covalent radii and 0.7 Å of both atoms' shortest: Th–N 5.5 per nm² at 2.46 Å, Se–Mo 11.0 per nm² at 2.73–3.16 Å, Th–Mo 5.5 per nm² at 3.09 Å", "structure": {"cell_A": [[4.255, 0.0, 0.0], [0.0, 4.255, 0.0], [0.0, 0.0, 35.84]], "symbols": "Mo N Mo Mo N Mo Mo N Mo Mo N Mo Mo N Mo Mo N Mo Th Se Th Se Th Se Th Se", "substrate_atoms": 18, "positions_from_the_learned_potential_A": [[2.1, 2.26, 7.35], [4.23, 2.05, 7.05], [4.24, 4.22, 7.4], [2.1, 0.01, 9.11], [2.09, 2.11, 9.35], [4.23, 2.08, 9.22], [4.22, 0.02, 11.15], [2.08, 0.0, 11.23], [2.14, 2.13, 11.42], [4.24, 2.13, 13.02], [0.11, 0.0, 13.24], [2.2, 0.02, 13.29], [2.2, 2.1, 15.25], [0.08, 2.13, 15.08], [4.24, 0.03, 15.36], [2.16, 4.26, 17.07], [2.07, 2.12, 17.35], [4.19, 2.28, 17.15], [4.23, 3.41, 28.22], [2.1, 1.28, 28.79], [2.08, 1.34, 25.71], [4.21, 3.47, 25.4], [4.2, 3.56, 22.39], [2.08, 1.42, 22.72], [2.07, 1.69, 19.75], [4.19, 3.79, 19.39]], "relaxed_positions_A": [[2.1, 2.26, 7.35], [4.23, 2.05, 7.05], [4.24, 4.22, 7.4], [2.1, 0.01, 9.11], [2.09, 2.11, 9.35], [4.23, 2.08, 9.22], [4.22, 0.02, 11.15], [2.08, 0.0, 11.23], [2.14, 2.13, 11.42], [4.25, 2.13, 13.04], [-0.0, -0.0, 13.25], [2.12, 0.01, 13.32], [2.12, 2.08, 15.23], [-0.01, 2.14, 15.1], [4.25, 0.05, 15.38], [2.13, 4.24, 17.14], [2.11, 2.08, 17.35], [4.23, 2.31, 17.15], [4.22, 3.39, 28.29], [2.1, 1.26, 28.85], [2.08, 1.32, 25.78], [4.2, 3.45, 25.46], [4.18, 3.51, 22.5], [2.05, 1.38, 22.8], [2.04, 1.61, 19.76], [4.16, 3.72, 19.49]], "largest_force_eV_per_A": 0.048}, "run_times": ["structure search with the learned potential PET-MAD and D3 (26 atoms): 67 s on 16 vCPUs (AMD EPYC).", "r²SCAN+rVV10 relaxation of a slab in our DFT code, 3 runs (8 to 26 atoms): 43 to 118 s each on 16 vCPUs (AMD EPYC).", "r²SCAN+rVV10 single point of a slab in our DFT code, 3 runs (8 to 26 atoms): 10 to 63 s each on 16 vCPUs (AMD EPYC)."]}